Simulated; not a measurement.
{"formula": "C11H11N3O3", "space_group": "P2_1", "property": "band gap", "method": {"name": "HSE06, without phonons or spin–orbit coupling, but for the values that name the coupling", "program": "dft", "known_error": ""}, "notes": ["HSE06's band edges were sought on its k-mesh, at points where the ground state's bands lie at or near their edges, and where its own levels pointed to a narrower gap. So a place that symmetry doesn't fix is usually taken from those bands, and is only rough.", "Coordinates of k are in the reciprocal axes of the conventional cell."], "structure": {"cell": {"a": 11.209, "b": 3.712, "c": 13.141, "beta": 112.87}, "sites": [["C", "2a", 0.0858, 0, 0.3661], ["C", "2a", 0.1297, 0.8406, 0.4686], ["C", "2a", 0.1544, 0.7286, 0.9915], ["C", "2a", 0.1739, 0.1074, 0.3188], ["C", "2a", 0.1756, 0.9818, 0.8382], ["C", "2a", 0.2624, 0.7929, 0.5277], ["C", "2a", 0.2861, 0.7802, 0.0578], ["C", "2a", 0.3059, 0.0502, 0.8982], ["C", "2a", 0.3077, 0.0562, 0.3801], ["C", "2a", 0.3515, 0.9055, 0.4838], ["C", "2a", 0.3613, 0.9538, 0.0082], ["H", "2a", -0.0169, 0.0435, 0.3215], ["H", "2a", 0.0284, 0.2802, 0.1758], ["H", "2a", 0.0627, 0.7544, 0.5048], ["H", "2a", 0.0902, 0.6023, 0.0251], ["H", "2a", 0.1287, 0.0525, 0.7519], ["H", "2a", 0.2777, 0.5473, 0.1957], ["H", "2a", 0.3612, 0.1815, 0.8572], ["H", "2a", 0.3752, 0.1365, 0.3435], ["H", "2a", 0.4266, 0.7376, 0.2138], ["H", "2a", 0.4538, 0.8695, 0.5314], ["H", "2a", 0.4623, 1.0123, 0.0573], ["O", "2a", 0.1364, 0.2562, 0.2206], ["O", "2a", 0.2268, 0.486, 0.6648], ["O", "2a", 0.4255, 0.5989, 0.6874], ["N", "2a", 0.1027, 0.827, 0.8857], ["N", "2a", 0.307, 0.6175, 0.6324], ["N", "2a", 0.3372, 0.6585, 0.163]], "relaxed_in": "r²SCAN+rVV10", "starting_structure": "a measured one from the Crystallography Open Database"}, "values": {"band_gap_eV": 2.56, "gap_type": "direct", "valence_top_at": "near k = (0.3, 0, −0.06)", "conduction_bottom_at": "near k = (0.3, 0, −0.06)", "least_direct_gap_eV": 2.56, "band_gap_with_spin_orbit_eV": 2.56}, "ground_state": {"method": "r²SCAN+rVV10", "program": "dft", "energy_above_hull_meV_per_atom": 308, "band_gap_eV": 1.81, "magnetic_order": "none"}, "notes_on_the_results": {"notes": ["The valence bands are as high at the zone-boundary point k = (0.5, 0, −0.5), to within 0.01 eV.", "The conduction bands are as low at Γ, to within 0.01 eV.", "Spin–orbit coupling doesn't change the gap in r²SCAN on this structure, and so is taken not to change HSE06's."]}, "run_times": {"this_property": ["HSE06 single point with band energies (56 atoms, 18 k-points, bands at 9 k-points): 54 s on 16 vCPUs (AMD EPYC).", "r²SCAN single point, 2 runs (56 atoms): 9 s (18 k-points) and 16 s (84 k-points) on 16 vCPUs (AMD EPYC).", "r²SCAN single point with band energies, 2 runs (56 atoms, 18 k-points): 16 s (bands at 39 k-points) and 29 s (bands at 72 k-points) on 16 vCPUs (AMD EPYC).", "r²SCAN+SOC single point with band energies (56 atoms, 18 k-points, with a search for the band edges over many further k-points): 73 s on 16 vCPUs (AMD EPYC).", "Together these used 53 vCPU-minutes.", "Of these, the runs added for a study of the band edges with spin–orbit coupling (methods run: r²SCAN, r²SCAN+SOC) used 38 vCPU-minutes.", "A calculation may also rest on runs that weren't added for it."]}}